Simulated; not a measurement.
{"what": "Modifying a surface, as before an etch: Cl replaced by F, on Si₀.₅Ge₀.₅(100)-(2×1), with one Cl on each dimer atom", "coverage": "4 exchanges in the cell, which is 3.3 per nm², or 1/2 for each (1×1) cell of the unreconstructed face", "series": "The coverage changes, through 1, 2, 4, 6 and 8 in the cell.", "method": "Plane-wave PAW DFT in our DFT code, with a smooth cutoff centred on 570 eV, a Γ-centred 3×3 mesh, a dipole correction, and Gaussian smearing of 0.02 eV, extrapolated to zero. Slabs and gases were relaxed in r²SCAN+rVV10. RPBE, rev-vdW-DF2 and HSE06 are single points on the r²SCAN+rVV10 structures and lattice, and of those only rev-vdW-DF2 has dispersion. The cell keeps the untreated lattice, so a modified layer can be strained. Energies have no zero-point, thermal or spin–orbit terms, and none is a barrier. Each slab's energy had a search for lower electronic states, spin-polarised ones included (a lighter one in HSE06). Each gas is the lowest of a few shapes, in each functional's own lowest spin, which needn't be the measured ground state.", "starting_surface": "Cl₈Ge₂₈H₁₆Si₂₈, over 122.5 Å². The slab was cut from the bulk crystal, with 7 atomic layers and an H-capped back. The lowest 2 layers and their H are held. The alloy is one random arrangement, with each layer half Ge and every dimer Si–Ge, whereas Ge gathers at a real face.", "search": "Basin hopping with short anneals, on the learned potentials PET-MAD-XS and PET-MAD-S (1.6), which have no spin, tried 4,638 structures, with the added atoms on the surface, in its bonds and beneath it. The lowest structures at a neighbouring coverage (after a further search) were also tried here, first on a learned potential. The surface's own atoms could move, but none was added or lost beyond the exchange, which fixes only the net composition. A structure didn't count if a molecule had come off, if two like added atoms had bonded, if one lay among the held atoms, or if it stood over 6 Å above the starting top. Nor did a plain overlayer beneath which Si and Ge had changed places, though in r²SCAN+rVV10 two such exchanges together lowered the bare face's mean reaction energies with H, F, Cl and Br by 1 to 14% (0.06 to 0.77 eV a cell). DFT calculated 16 of them and relaxed 3, with PET-MAD-S choosing the optimiser's steps. The lowest in this cell needn't be the real surface's form, nor one that it can reach.", "known_errors": "This kind's check against measurements passed for structures, and missed for energies and levels. In r²SCAN+rVV10, 25 bond lengths of adatoms on metals, Si and Ge were off by a mean 1.3% (0.03 Å), and the commonest site was right in all 30 layers, though for I on Ni(100) the lowest structure was a rebuilt one, and not the measured overlayer. It overbound H, O, Cl and I on metals by a mean 12% of the bond to the free atom (0.41 eV in 14 cases, against a mark of 8%), and by 28% in the four with a halogen. On those 14, rev-vdW-DF2 erred by 12% and RPBE by 5%. They take the lowest calculated coverage, which can be below the measured one. In r²SCAN+rVV10, eight changes of a work function, ionisation energy or electron affinity were off by a mean 38% (0.51 eV, against a mark of 25%), and 11 of 12 measured signs were right. The largest error was 87% (2.6 eV), for O on diamond, where the search found a rebuilt layer that the real surface needn't have. No binding energy was checked on a semiconductor. Against nine measured enthalpies of reactions among main-group gases, the bare electronic energies were off by a mean 2% (0.16 eV) in r²SCAN+rVV10, 8% in RPBE, 5% in rev-vdW-DF2 and 2% in HSE06. Against four of tungsten's fluorides, which also lack spin–orbit coupling, r²SCAN+rVV10 overbound by a mean 7% (0.9 eV). Removal energies haven't been checked against measurements, and aren't etch rates. They can jump by several eV between coverages, with how well the hole heals. Of about 1,600 whose remaining atoms another calculation also reached, a fifth were over 10% lower with the rest in its lowest known form. RPBE's removal energies can be far below the others'. In one test each on Si, TiN and HfO₂, relaxing the slabs in RPBE at its own volume raised them by 1, 5 and 19% (up to 0.65 eV), which closed under a fifth of that difference. A second search, twice as hard and from another seed, ended over 0.05 eV a cell above or below the first in 3 of 78 plain overlayers, and in 33 of 76 rebuilt layers. Those 33 differed by a median 3% of the mean reaction energy (0.04 eV), and four by over 10%. On the same structures and one k-point, VASP differed from our DFT code by a mean 0.7% in both 173 reaction energies (0.01 eV) and 100 removal energies (0.03 eV).", "lowest_structure_in_r²SCAN+rVV10": "The added atoms lie on the surface, and break none of its back bonds.", "reaction_energies_eV (negative is downhill)": [{"reaction": "Cl(surface) + HF(g) → F(surface) + HCl(g)", "mean_from_the_starting_surface": {"r²SCAN+rVV10": -0.17, "RPBE": -0.24, "rev-vdW-DF2": -0.13, "HSE06": -0.19}, "methods_on_its_sign": "they agree", "mean_from_2_to_4_in_the_cell": {"r²SCAN+rVV10": -0.17, "RPBE": -0.24, "rev-vdW-DF2": -0.13, "HSE06": -0.19}}, {"reaction": "Cl(surface) + 1/2 F₂(g) → F(surface) + 1/2 Cl₂(g)", "mean_from_the_starting_surface": {"r²SCAN+rVV10": -2.02, "RPBE": -2.04, "rev-vdW-DF2": -1.98, "HSE06": -2.12}, "methods_on_its_sign": "they agree"}], "taking_off_an_atom": {"about": "The energy to take one atom of the surface into the gas, alone or with ligands from within 5 Å. PET-MAD-S ranked up to 12 unlike atoms that have enough within that reach, mostly with only their own and the nearest others, and DFT relaxed what the easiest of those left behind. That had no further search, so each value is an upper bound on its reaction's energy in this cell. A lone atom was taken from a modified site. Bonds and moves are net changes, since a like atom can drop into the hole. Only these products were tried.", "from_this_surface": [{"leaves_as": "SiF(g)", "its_unpaired_electrons_in_r²SCAN+rVV10": 1, "energy_eV": {"r²SCAN+rVV10": 5.37, "RPBE": 4.22, "rev-vdW-DF2": 4.64, "HSE06": 5.22}, "methods_on_the_sign": "they agree", "bonds_cut": {"Ge–Si": 3}, "its_ligands": "It had 1 of its 1 ligand already.", "atoms_tried": 7, "largest_move_of_the_rest_Å": 1.39}], "from_the_starting_surface": [{"leaves_as": "SiCl(g)", "its_unpaired_electrons_in_r²SCAN+rVV10": 1, "energy_eV": {"r²SCAN+rVV10": 5.52, "RPBE": 4.19, "rev-vdW-DF2": 4.82, "HSE06": 5.25}, "methods_on_the_sign": "they agree", "bonds_cut": {"Ge–Si": 3}, "its_ligands": "It had 1 of its 1 ligand already.", "atoms_tried": 5, "largest_move_of_the_rest_Å": 1.07, "with_the_rest_in_its_lowest_known_form": {"about": "Another calculation reached a lower structure of the remaining atoms, from another starting surface on the same held atoms. Getting there from this one may take several hops, which weren't calculated.", "energy_eV": {"r²SCAN+rVV10": 4.73, "RPBE": 3.87, "rev-vdW-DF2": 4.17, "HSE06": 4.58}}}, {"leaves_as": "GeCl(g)", "its_unpaired_electrons_in_r²SCAN+rVV10": 1, "energy_eV": {"r²SCAN+rVV10": 5.09, "RPBE": 3.73, "rev-vdW-DF2": 4.45, "HSE06": 4.82}, "methods_on_the_sign": "they agree", "bonds_cut": {"Ge–Ge": 2, "Ge–Si": 1}, "its_ligands": "It had 1 of its 1 ligand already.", "atoms_tried": 6, "largest_move_of_the_rest_Å": 0.96, "with_the_rest_in_its_lowest_known_form": {"about": "Another calculation reached a lower structure of the remaining atoms, from another starting surface on the same held atoms. Getting there from this one may take several hops, which weren't calculated.", "energy_eV": {"r²SCAN+rVV10": 4.63, "RPBE": 3.32, "rev-vdW-DF2": 3.97, "HSE06": 4.39}}}]}, "the_modified_layer": {"about": "All in r²SCAN+rVV10, as means over each group. For the surface's own atoms, two numbers are the values before and after the modification. Bonds are judged by distance. A back bond joins two of the starting surface's atoms, other than H and terminal groups, and counts as broken once it's 25% longer or another atom has gone into it. ICOHP (more negative for a stronger covalent bond, and not a bond energy) and the bond order ICOBI come from our DFT code's own, still provisional projection, and compare only between bonds of the same elements. Bader's charges are left out where their basins are in doubt. Löwdin's depend on the projection, and show only trends.", "added_atoms": [{"atoms": "4 F, bonded to 1 Si", "height_over_those_Å": 1.5, "Bader_charge_e": -0.87, "Löwdin_charge_e": -0.45, "F–Si": {"length_Å": 1.594, "ICOHP_eV": -8.32, "ICOBI": 0.69}}], "lowest_and_highest_added_atom_over_the_starting_top_Å": [-0.61, -0.54], "mean_distance_to_the_nearest_like_added_atom_Å": {"F": 5.21}, "the_surface's_atoms": [{"atoms": "4 Si, bonded to 1 F of the added atoms", "rise_Å": -0.01, "Bader_charge_e": [0.94, 1.09], "change_of_Löwdin_charge_e": 0.33, "back_bonds_an_atom": {"before": 3.0, "kept": 3.0}, "kept_back_bonds": {"to": "Ge, Si", "length_Å": [2.402, 2.402], "ICOHP_eV": [-5.25, -5.41], "ICOBI": [0.86, 0.861]}}], "broken_back_bonds_in_the_cell": 0}, "levels_eV": {"about": "The edges are the highest filled and lowest empty levels on the mesh, from the vacuum over the top face. The whole slab's are often states of its untreated back, so the upper half's take only levels with a third or more of their weight above about the starting slab's middle, and can jump by 1 eV or more as a level crosses that share. They are a thin slab's, which may be surface states, and aren't the bulk's ionisation energy or electron affinity.", "edges": {"r²SCAN+rVV10": {"before": {"whole_slab": [-6.29, -5.0], "upper_half": [-6.29, -5.0]}, "after": {"whole_slab": [-6.6, -5.35], "upper_half": [-6.6, -5.35]}}, "HSE06": {"before": {"whole_slab": [-6.58, -4.89], "upper_half": [-6.58, -4.89]}, "after": {"whole_slab": [-6.9, -5.25], "upper_half": [-6.9, -5.25]}}}, "rise_of_the_vacuum_level_over_the_held_atoms'_potential": {"r²SCAN+rVV10": 0.3, "RPBE": 0.29, "rev-vdW-DF2": 0.3, "HSE06": 0.31}}, "other_structures": {"others_that_r²SCAN+rVV10_relaxed_to_within_0.01_to_0.2_eV_a_cell": 0, "some_with_other_sites_or_bonds (which needn't be the next lowest)": [{"r²SCAN+rVV10_energy_above_this_one_eV_a_cell": 0.39, "added_atoms": "4 F bonded to 1 Si. Broken bonds of the surface's own: 1."}]}, "structure": {"about": "Relaxed in r²SCAN+rVV10, in Cartesian Å, and without its 56 deepest atoms.", "cell": [[11.067, 0.0, 0.0], [0.0, 11.067, 0.0], [0.0, 0.0, 31.0]], "added": ["F 10.88 5.64 12.64", "F 5.37 0.02 12.61", "F 5.70 5.52 12.61", "F 0.14 11.03 12.57"], "others": ["Cl 8.35 2.85 13.15", "Cl 2.63 2.67 13.12", "Cl 2.83 8.40 13.11", "Cl 8.18 8.33 13.08", "Si 10.54 6.04 11.14", "Ge 7.77 3.33 11.12", "Si 5.00 0.44 11.12", "Si 6.05 5.10 11.11", "Ge 3.26 2.18 11.11", "Ge 2.26 8.88 11.09", "Ge 8.80 7.78 11.08", "Si 0.49 10.61 11.07", "Ge 4.21 4.10 9.95", "Ge 6.84 1.41 9.94", "Ge 1.30 6.96 9.93", "Si 9.77 9.63 9.90", "Ge 9.66 4.23 9.85", "Si 6.97 6.85 9.83", "Si 4.11 9.76 9.83", "Si 1.43 1.30 9.81"]}, "beyond_DFT": {"method": "The RPA is exact exchange and the random-phase approximation's correlation on PBEsol's orbitals, in our DFT code, as single points without spin on the r²SCAN+rVV10 structures, and rSE adds renormalised single excitations. The slabs have one shifted k-point, or 2×2 where that needed a large correction, and 10 Å or more of vacuum, and the response a cutoff of 200 eV, with our DFT code's own corrections for the mesh and that cutoff. A 2×2 mesh moved three such energies by at most 2%, and six with large corrections by 1 to 22% (about 0.02 eV at most). 400 eV moved three on Si(100) by about 1%. These values haven't been checked against measurements.", "k_mesh": "1×1", "reaction": "Cl(surface) + HF(g) → F(surface) + HCl(g)", "mean_from_the_starting_surface_eV": {"RPA": -0.14, "RPA+rSE": -0.24}}, "run_times": ["r²SCAN+rVV10 relaxation of the starting surface in our DFT code, with other functionals' single points (80 atoms): 622 s on 16 vCPUs (AMD EPYC).", "r²SCAN+rVV10 relaxations of a gas in our DFT code, with other functionals' single points, 7 runs (2 atoms): 93 to 1,851 s each on 8 vCPUs (AMD EPYC).", "relaxations with the treatment undone, on the learned potential PET-MAD-S (1.6): 101 s on 16 vCPUs (AMD EPYC 9755).", "r²SCAN+rVV10 relaxations of the surfaces that products leave behind, in our DFT code, with other functionals' single points, 2 runs (78 atoms): 6,588 to 17,823 s each on 16 vCPUs (AMD EPYC 9755, Intel Xeon).", "HSE06 single points in our DFT code, from r²SCAN+rVV10's states, 2 runs (78 to 80 atoms): 3,512 to 5,052 s each on 32 vCPUs (AMD EPYC 9755).", "a look for atoms to remove, on the learned potential PET-MAD-S (1.6), 2 runs: 34 to 67 s each on 16 vCPUs (Intel Xeon).", "basin hopping on the learned potentials PET-MAD-XS and PET-MAD-S (1.6), 4 runs (80 atoms): 680 to 1,040 s each on 16 vCPUs (AMD EPYC, Intel Xeon).", "r²SCAN+rVV10 relaxations of a coverage's candidates in our DFT code, with other functionals' single points (80 atoms): 2,346 s on 16 vCPUs (Intel Xeon).", "relaxations with a learned potential, and not DFT, 2 runs (80 atoms): 1 s each on one shared H100.", "the RPA on PBEsol's orbitals, in our DFT code, 3 runs (2 to 80 atoms): 12 to 72 s each on one H100.", "the RPA on PBEsol's orbitals, in our DFT code (2 atoms): 10 s on one H200."]}